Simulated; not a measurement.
{"formula": "Ni(NO3)2·2H2O", "space_group": "P2_1/c", "property": "effective masses", "method": {"name": "r²SCAN+U+rVV10 without spin–orbit coupling or phonons, as the bare bands' conductivity masses, averaged over each edge's carriers at 300 K", "program": "The DFT code and BoltzTraP2 26.3.1"}, "notes": ["The layers lie in the bc plane.", "A carrier's mass is the harmonic mean over directions.", "The distance to the next band is the least at one k-point, among the states within 0.1 eV of the edge.", "A density-of-states mass is that of one band with both spins which would hold as many carriers.", "The moments are held in their order, which a real crystal may have lost at 300 K. Another order, even of nearly the same energy, can halve or double a heavy mass.", "These masses can depend strongly on the U, and with the same U two codes differed by a quarter in one of our tests. Real carriers in such a crystal may hop as small polarons, which are left out.", "The remaining notes are on the crystal's structure and ground state.", "In our tests on oxides of divalent Mn or Ni, the gap in r²SCAN with a U was mostly too narrow, by up to 1.8 eV.", "r²SCAN+U+rVV10 can choose the wrong magnetic order, or give one to a crystal that really has none."], "caution": "Some of these results are doubtful; see the notes after them.", "values": {"electron_mass_mₑ": 6.5, "electron_masses_by_direction_mₑ": {"at 10° from a": 3.7, "at 10° from the normal to the ab plane": 9.0, "along b": 13}, "electron_mass_within_layers_mₑ": 10, "electron_density_of_states_mass_mₑ": 6.0, "effective_density_of_conduction_states_at_300_K_per_cm3": 3.6e+20, "conduction_bottom_at": "Γ", "distance_to_the_next_conduction_band_of_its_spin_eV": 0.0, "distance_to_the_conduction_bottom_of_the_other_spin_eV": 0.07, "hole_mass_mₑ": 3.0, "hole_masses_by_direction_mₑ": {"at 5° from c": 1.7, "along b": 4.3, "at 5° from the normal to the bc plane": 5.5}, "hole_mass_within_layers_mₑ": 2.5, "hole_density_of_states_mass_mₑ": 1.9, "effective_density_of_valence_states_at_300_K_per_cm3": 6.6e+19, "valence_top_at": "Γ", "distance_to_the_next_valence_band_of_its_spin_eV": 0.19, "distance_to_the_valence_top_of_the_other_spin_eV": 0.6}, "structure": {"cell": {"a": 5.606, "b": 5.816, "c": 8.325, "beta": 90.64}, "sites": [["Ni", "2a", 0, 0, 0], ["N", "4e", 0.2499, 0.1533, 0.2984], ["H", "4e", 0.2178, 0.6678, 0.1127], ["H", "4e", 0.4114, 0.7154, 0.512], ["O", "4e", 0.0468, 0.1182, 0.235], ["O", "4e", 0.2429, 0.7571, 0.51], ["O", "4e", 0.2593, 0.2284, 0.9272], ["O", "4e", 0.4323, 0.0774, 0.2406]], "relaxed_in": "r²SCAN+U+rVV10 (U = 2.4 eV on Ni)", "starting_structure": "a calculated one from the Materials Project"}, "ground_state": {"method": "r²SCAN+U+rVV10", "program": "dft", "energy_above_hull_meV_per_atom": 0, "magnetic_order": "ferromagnetic", "kind_of_order_is_decided_in_this_method": false}, "notes_on_the_results": {"notes": ["The remaining notes are on the crystal's structure and ground state.", "The magnetic order is undecided, since the lowest states are too close to rank with confidence.", "The gap depends on the order: in r²SCAN+U+rVV10 and on the same k-points, another state, with opposed spins and no net moment, has a gap that is 0.10 eV wider."], "on_the_method": {"known_error": "We have no test on magnets or on bands as narrow as its electrons' and holes', whose masses depend strongly on the functional and the U, and whose real carriers often hop as small polarons."}}, "run_times": {"this_property": ["r²SCAN+U+rVV10 single point with band energies, 6 runs (30 atoms, 160 k-points, spin-polarised): from 23 s (bands at 33 k-points) to 68 s (bands at 320 k-points) on 16 vCPUs, summing to 4.8 min.", "BoltzTraP2, band interpolation and Boltzmann transport (30 atoms, 12 bands, 614 irreducible k-points): 26 s on 4 vCPUs (Intel Xeon).", "Together these used 79 vCPU-minutes."]}}